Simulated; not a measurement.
{"title": "Be in place of Al, by its depth in AlAs(110)", "sort": "surface segregation", "process": "epitaxy on AlAs from the vapour, or its doping, pretreatment or contamination", "equation": "Be (deep) + Al (shallow) → Be (shallow) + Al (deep)", "surface": "AlAs(110): unreconstructed, and the face of cleavage rather than the usual one of growth. It is clean.", "series": [{"series": "surface segregation, as the dopant changes (its sublattice: cation sites; crystal: AlAs; face: (110); cover: none)", "what_changes": "the dopant", "here": "Be"}, {"series": "surface segregation, as the crystal changes (dopant: Be; its sublattice: cation sites; face: (110); cover: none)", "what_changes": "the crystal", "here": "AlAs"}], "method": {"slab": "The slab has 9 atomic layers, and was built at the bulk's r²SCAN+rVV10 lattice constants. Its lowest layer is held, as is the underside's ending of H. The top's reconstruction and cover were chosen, and weren't tested against others. The dopant was relaxed from the lattice's sites. No other form, such as an interstitial, was searched for. For this record DFT relaxed all but the 24 held atoms of the slab's 120 (Al₅₃BeAs₅₄H₁₂), in a periodic cell of 12.02 by 11.33 Å at 90° (1.36 nm²) that is 30 Å high.", "dft": "Plane-wave PAW DFT in our DFT code, with a cutoff of 510 eV (around which the plane waves fade out), a 2×2 mesh of k-points shifted from Γ by 0.5 and 0.5 of a step, Gaussian smearing of 0.02 eV and a dipole correction. Structures were converged on r²SCAN+rVV10's own forces, to 0.03 eV/Å unless a doubt says otherwise, by our optimiser, in which a learned potential only chooses the next point. Each energy is then a single point with a search for lower electronic states, magnetic ones included. The values in HSE06-D3(BJ), rev-vdW-DF2 and RPBE are such single points on r²SCAN+rVV10's structures, and not those methods' own minima or saddles. RPBE has no dispersion term, so can put a state that dispersion binds, as it does a large adsorbed molecule, far too high.", "search": "Each slab was relaxed by DFT from the built lattice, with no search for rebuilt forms, so a lower form may exist.", "warnings": "The optimiser's points go through the program's interface for dynamics, which can warn of a trajectory's energy whenever the search jumps to an unrelated structure. A real change of electronic state at a given structure shows against its single point, and is then listed as a doubt."}, "known_errors": ["This sort of step missed our check against measurements. Against 6 measured segregation enthalpies on Si(001) and Ge(001), r²SCAN+rVV10 was off by 0.29 eV on average (53% of their mean size), and too low in 4. On the same structures the error was 0.30 eV (53%) in HSE06-D3(BJ), 0.26 eV (47%) in rev-vdW-DF2, 0.28 eV (51%) in RPBE. Of 9 differences over 0.3 eV between those cases, r²SCAN+rVV10 had the right sign in 8, and was off by 0.39 eV (72%) on average. The references are all one laboratory's, from growth that may not have reached equilibrium, and no compound was checked.", "On our structures, mostly of non-metals, VASP's single points repeated 133 of r²SCAN+rVV10's barriers to 0.008 eV on average (1% of their mean size), and 159 reaction energies to 0.012 eV (1%). A finer k-mesh moved such values by under 0.01 eV on average (under 1%), and by 0.17 eV at most.", "Segregation energies can depend more on the k-mesh than that average, where the dopant gives a carrier. A dopant can also give its carrier to the surface's own states, and its energy then needn't have levelled off by the deep reference's layer.", "Energies are electronic ones, extrapolated to no smearing, with no zero-point, thermal or entropy terms and no spin–orbit coupling. They hold for this slab and coverage, and the slab's size wasn't varied for this case."], "doubts": ["Some of these results are doubtful; see the notes after them."], "values": [{"quantity": "segregation energy to the top atomic layer", "definition": "The neutral slab's energy with the Be atom there, less that with it in the sixth atomic layer, so it's negative where the shallower site is favoured. There is one Be atom to 136 Å² of the face, so neither state is the dilute bulk's. A state whose carrier was spread out was also relaxed from the structure and moments of one in which it's trapped.", "eV": {"r²SCAN+rVV10": -0.43, "HSE06-D3(BJ)": -0.62, "rev-vdW-DF2": -0.13, "RPBE": -0.13}, "agreement": "The slab's 3 methods with dispersion agree on the sign, and span 0.49 eV, or 114% of r²SCAN+rVV10's value. RPBE, without dispersion, has the same sign as r²SCAN+rVV10."}, {"quantity": "segregation energy to the second atomic layer", "definition": "As for the value before, at this site.", "eV": {"r²SCAN+rVV10": -0.14, "HSE06-D3(BJ)": -0.38, "rev-vdW-DF2": 0.07, "RPBE": 0.11}, "agreement": "The slab's 3 methods with dispersion disagree on the sign, and span 0.45 eV, or 321% of r²SCAN+rVV10's value. RPBE, without dispersion, has the opposite sign to r²SCAN+rVV10."}, {"quantity": "segregation energy to the third atomic layer", "definition": "As for the value before, at this site.", "eV": {"r²SCAN+rVV10": -0.04, "HSE06-D3(BJ)": -0.07, "rev-vdW-DF2": 0.0, "RPBE": 0.02}, "agreement": "The slab's 3 methods with dispersion span 0.07 eV."}, {"quantity": "segregation energy to the fourth atomic layer", "definition": "As for the value before, at this site.", "eV": {"r²SCAN+rVV10": -0.02, "HSE06-D3(BJ)": -0.03, "rev-vdW-DF2": -0.01, "RPBE": 0.0}, "agreement": "The slab's 3 methods with dispersion agree on the sign, and span 0.02 eV."}], "notes": ["HSE06-D3(BJ)'s values are less sure, since the program warned of the state “Be in the third atomic layer”, the state “Be in the fourth atomic layer” and the state “Be in the sixth atomic layer” (gap may close)."], "states": {"about": "All of these are r²SCAN+rVV10's, unless a key names another method. An atom's number is its place in the cell, and a bonded neighbour is any atom within about 1.3 times the sum of the covalent radii, which at a saddle can be a mere contact. Atoms' moments are Hirshfeld's. A slab's gap and edges are those of the whole thin slab at its k-points, surface states and underside included, so they aren't the material's own. Those points omit Γ, so they can overstate even the slab's gap, and serve only to compare states. The dipole is the whole cell's, and is positive where its positive end is on top.", "each": [{"state": "Be in the top atomic layer", "formula": "Al₅₃BeAs₅₄H₁₂", "forms_relaxed_by_dft": 1, "bonded_neighbours_Å": {"Be8": "As4 2.19, As20 2.22, As5 2.27"}, "bader_charges_e": {"Be8": 1.58}, "moments_muB": {"cell": 1.0, "As5": 0.62}, "gap_eV": {"r²SCAN+rVV10": 0.73, "HSE06-D3(BJ)": 1.14}, "band_edges_from_the_vacuum_eV": {"r²SCAN+rVV10": {"highest_filled": -5.67, "lowest_empty": -4.94}, "HSE06-D3(BJ)": {"highest_filled": -5.84, "lowest_empty": -4.71}}, "dipole_e_Å": 0.06, "positions_Å": "As4 2.09 4.10 23.52; As5 5.88 4.42 23.13; Be8 3.80 5.27 22.80; As20 4.00 6.94 21.37"}, {"state": "Be in the second atomic layer", "formula": "Al₅₃BeAs₅₄H₁₂", "forms_relaxed_by_dft": 1, "bonded_neighbours_Å": {"Be16": "As14 2.26, As13 2.26, As4 2.27, As28 2.34"}, "bader_charges_e": {"Be16": 1.58}, "moments_muB": {"cell": 1.0, "As4": 0.6}, "gap_eV": {"r²SCAN+rVV10": 0.63, "HSE06-D3(BJ)": 1.03}, "band_edges_from_the_vacuum_eV": {"r²SCAN+rVV10": {"highest_filled": -5.54, "lowest_empty": -4.91}, "HSE06-D3(BJ)": {"highest_filled": -5.7, "lowest_empty": -4.67}}, "dipole_e_Å": 0.18, "positions_Å": "As4 2.00 4.13 22.94; As13 0.10 1.42 21.27; As14 3.90 1.42 21.27; Be16 2.00 2.65 21.22; As28 2.00 4.11 19.40"}, {"state": "Be in the third atomic layer", "formula": "Al₅₃BeAs₅₄H₁₂", "forms_relaxed_by_dft": 2, "bonded_neighbours_Å": {"Be32": "As20 2.29, As44 2.30, As29 2.31, As28 2.31"}, "bader_charges_e": {"Be32": 1.57}, "moments_muB": {"cell": 0.9}, "gap_eV": {"r²SCAN+rVV10": 0.05, "HSE06-D3(BJ)": 0.13}, "band_edges_from_the_vacuum_eV": {"HSE06-D3(BJ)": {"highest_filled": -5.87, "lowest_empty": -5.74}}, "dipole_e_Å": -0.02, "positions_Å": "As20 4.01 7.01 21.10; As28 2.12 4.28 19.29; As29 5.89 4.28 19.30; Be32 4.01 5.61 19.28; As44 4.01 6.93 17.40"}, {"state": "Be in the fourth atomic layer", "formula": "Al₅₃BeAs₅₄H₁₂", "forms_relaxed_by_dft": 2, "bonded_neighbours_Å": {"Be40": "As28 2.29, As38 2.30, As37 2.30, As52 2.31"}, "bader_charges_e": {"Be40": 1.58}, "moments_muB": {"cell": 0.58}, "gap_eV": {"r²SCAN+rVV10": 0.02, "HSE06-D3(BJ)": 0.09}, "dipole_e_Å": 0.03, "positions_Å": "As28 2.01 4.10 19.18; As37 0.12 1.46 17.27; As38 3.89 1.46 17.27; Be40 2.01 2.78 17.31; As52 2.00 4.09 15.40"}, {"state": "Be in the sixth atomic layer", "formula": "Al₅₃BeAs₅₄H₁₂", "forms_relaxed_by_dft": 2, "bonded_neighbours_Å": {"Be64": "As52 2.29, As62 2.30, As61 2.31, As76 2.31"}, "bader_charges_e": {"Be64": 1.58}, "moments_muB": {"cell": 0.5}, "gap_eV": {"r²SCAN+rVV10": 0.02, "HSE06-D3(BJ)": 0.09}, "dipole_e_Å": 0.15, "positions_Å": "As52 2.00 4.10 15.14; As61 0.12 1.45 13.28; As62 3.89 1.45 13.28; Be64 2.01 2.78 13.28; As76 2.00 4.08 11.37"}]}, "notes_on_the_results": {"doubts": ["In the deep reference the dopant's carrier is spread out, while with the dopant in some shallower sites it's trapped on one other atom. Those values include that trapping, which a hybrid tends to favour."]}, "run_times": ["r²SCAN+rVV10 relaxation in our DFT code, with the learned potential PET-MAD choosing the steps, 8 runs (120 atoms): 431 to 887 s each on 16 vCPUs (AMD EPYC, Intel Xeon).", "r²SCAN+rVV10 single point in our DFT code, with a search for lower electronic states, 8 runs (120 atoms): 233 to 544 s each on 16 vCPUs (AMD EPYC, Intel Xeon).", "rev-vdW-DF2 single point in our DFT code, with a search for lower electronic states, 5 runs (120 atoms): 151 to 661 s each on 16 vCPUs (AMD EPYC, Intel Xeon).", "RPBE single point in our DFT code, with a search for lower electronic states, 5 runs (120 atoms): 200 to 260 s each on 16 vCPUs (AMD EPYC, Intel Xeon).", "HSE06-D3(BJ) single point in our DFT code, with a search for lower electronic states, 5 runs (120 atoms): 430 to 1,146 s each on 32 vCPUs (AMD EPYC, Intel Xeon)."]}